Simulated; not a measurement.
{"material": "HfO2 with Ba on 3.12% of the cation sites and compensating vacancies on 1.56% of the O sites, as a (111) film at +1% biaxial strain", "series": ["Fluorite oxides with 1 Ba on cation sites and 1 anion vacancy, in a cell of 32 formula units, as a (111) film at +1% strain: the host changes", "HfO2 with 1 X on cation sites and 1 anion vacancy, in a cell of 32 formula units, as a (111) film at +1% strain: the element X changes", "HfO2 with 1 Ba on cation sites and 1 anion vacancy, in a cell of 32 formula units, as a (111) film: the strain changes"], "method": "Plane-wave PAW DFT in our DFT code, with static nuclei, in a neutral periodic cell of 32 formula units, Hf31BaO63. Structures were searched with the learned potential PET-MAD, which also proposed the steps, and relaxed on r²SCAN+rVV10's forces at the k-point (¼, ¼, ¼). Values in r²SCAN, PBEsol and LDA are each relaxed again in that functional, on its own lattice, and HSE06's are single points on the r²SCAN+rVV10 structures. Energies, gaps and charges are taken on four k-points that include Γ, after a search for lower electronic states, which also tries spin in the main method, and in the others if the gap is narrow. A gap is between the last filled and the first empty level there, a defect's included. The smooth cutoff is centred at 570 eV, or 510 eV in HSE06. The film is a bulk cell with no surfaces, whose plane is held at this strain from the same composition's stress-free polar phase (positive is tensile). It can stretch and shear out of that plane. The polar phase's long axis is a, its polar and spacer layers alternate along b, and its polar axis is c. Space groups are those of the pure oxides. The starting state was tested for a plateau by relaxing its atoms further, towards 0.001 eV/Å, and then its cell if they moved, and any fall of over 0.5 meV per formula unit was kept. The reversed states and any minimum on a route weren't tested so. The cations are in one fixed quasi-random arrangement. Coordinations are Hoppe's effective ones, with their weighted bond lengths. The dopants' and vacancies' sites aren't searched again in the reversed state, so it can differ in energy. Uniform reversal is a climbing elastic band on which the rows of anions along c are held in step, as is the ions' net shift along a and b. The atoms are otherwise free. A barrier is its top over the starting state. That top wasn't tested for a second unstable direction, so a lower way may lie beside it. The polarisation is half the charge that a reversal moves along c, by Berry phases. Those phases, and the images' and the reversed state's energies, are at (¼, ¼, ¼). The steepest slope is the field along c at which the band's own path would run downhill throughout. Nothing is relaxed in a field, so it only estimates the intrinsic coercive field. Real films switch by nuclei and moving walls, at lower fields. The free path holds no atoms, and its barrier depends on the cell's size. It was searched with PET-MAD, on which its way between the saddles rests. The other methods have only the saddle that is highest in the main one.", "known_errors": ["The checks against measurements give mean differences, for r²SCAN+rVV10 unless another method is named. Our marks were set beforehand. A value's is in brackets, and changes between compositions or stresses have to be within 50% of their size, with 80% going the right way.", "The polarisation by the tetragonal route, against spontaneous ones inferred from Y-doped HfO2 films: 12% off on 3 values (mark 20%). This met our marks.", "That polarisation, against √3 times the remanent one of (111) HfO2 films with Ce, Y or Zr: 2.1 times as large on 5 values (mark 20%); the changes are 46% off; 2 of 2 go the right way. This missed our marks. A remanent value counts only the part of a film that is polar and switches.", "The steepest slope of a uniform reversal's energy against its polarisation, on the route where it's least, against the coercive fields along c of (111) HfO2 films with Ce, Y or Zr: 7.7 times as large on 5 values (mark 50%). This missed our marks. Films switch by nuclei and moving walls.", "Barriers have no measured values. Other dopants weren't checked, nor the effects of vacancies or strain.", "VASP's r²SCAN+rVV10 differs by 4% on 22 barriers (of 74 meV per formula unit on average).", "In undoped crystals, on 24 barriers (of 106 meV per formula unit on average), the differences from the RPA are 5% for r²SCAN+rVV10, 7% for r²SCAN, 5% for PBEsol, 9% for LDA and 12% for HSE06.", "The free path is searched twice, the second time harder, and the lower sound one is kept. ", "Our DFT code warns that the Berry phases' mesh is coarse, but 2×2×4 k-points changed 15 polarisations by 0.3% at most.", "Another quasi-random arrangement of the dopants changed 48 uniform barriers by 11% on average, and 37 meV per formula unit at most."], "starting_state": {"r²SCAN+rVV10": {"a_b_c_A": [5.277, 5.04, 5.084], "angles_deg": [90.8, 90.7, 90.6], "volume_per_cation_site_A3": 33.8, "by_element": {"Ba": {"coordination": 7.0, "bond_A": 2.597, "bader_charge_e": 1.53}, "Hf": {"coordination": 6.6, "bond_A": 2.134, "bader_charge_e": 2.73}, "O": {"coordination": 3.3, "bond_A": 2.134, "bader_charge_e": -1.37}}, "mean_anion_shifts_from_fluorite_A": {"tetragonal_along_a": 0.355, "polar_along_c": 0.28, "antipolar_along_c": 0.282}, "mean_stress_in_the_plane_GPa": 3.4}, "gap_eV": {"r²SCAN+rVV10": 4.51, "HSE06": 5.59}}, "uniform_reversal": {"by the tetragonal structure": {"motion": "The threefold oxygens go back through their fluorite sites, and the same layers end polar.", "barrier_meV_per_formula_unit": {"r²SCAN+rVV10": 76.1, "r²SCAN": 72.7, "PBEsol": 69.4, "LDA": 70.6, "HSE06": 72.6}, "polarisation_uC_per_cm2": {"r²SCAN+rVV10": 46.6, "r²SCAN": 44.5, "PBEsol": 47.0, "LDA": 49.1}, "steepest_slope_as_a_field_there_and_back_MV_per_cm": {"r²SCAN+rVV10": [19.8], "r²SCAN": [19.2, 9.5], "PBEsol": [18.7, 9.1], "LDA": [19.3, 9.2]}, "reversed_state's_energy_meV_per_formula_unit": {"r²SCAN+rVV10": 46.5, "r²SCAN": 43.1, "PBEsol": 39.8, "LDA": 42.6}, "r²SCAN+rVV10": {"tetragonal_minimum": "a distorted one, in which only 37% of the Hf and Zr that could have eight bonds keep them", "polarisation_normal_to_the_film_uC_per_cm2": 26.8, "anions'_mean_travel_against_the_cations_A": 0.513, "effective_charge_of_an_anion_over_that_travel_e": -1.95, "images": {"charge_switched_uC_per_cm2": [0.0, 7.1, 14.5, 21.6, 29.4, 43.2, 51.8, 55.8, 60.6, 65.4, 77.1, 86.1, 93.2], "energy_meV_per_formula_unit": [0.0, 15.4, 45.5, 67.8, 75.9, 60.9, 48.6, 53.6, 61.7, 63.7, 61.3, 52.5, 46.5], "largest_force_left_eV_per_A": 0.06}}, "top": {"r²SCAN+rVV10": {"a_b_c_A": [5.225, 5.076, 5.081], "angles_deg": [90.4, 91.4, 90.8], "volume_per_cation_site_A3": 33.68, "by_element": {"Ba": {"coordination": 7.3, "bond_A": 2.595, "bader_charge_e": 1.53}, "Hf": {"coordination": 6.2, "bond_A": 2.121, "bader_charge_e": 2.73}, "O": {"coordination": 3.1, "bond_A": 2.123, "bader_charge_e": -1.37}}, "mean_anion_shifts_from_fluorite_A": {"tetragonal_along_a": 0.297, "polar_along_c": 0.108, "antipolar_along_c": 0.087}, "mean_stress_in_the_plane_GPa": 0.6}, "gap_eV": {"r²SCAN+rVV10": 4.69, "HSE06": 5.85}}}, "with the layers changing roles": {"motion": "The spacer layers turn polar as the polar ones turn into spacers. Halfway is the Pbcn structure, or the tetragonal one where the antipolar shift vanishes.", "barrier_meV_per_formula_unit": {"r²SCAN+rVV10": 83.2, "r²SCAN": 58.5, "PBEsol": 76.8, "HSE06": 51.0}, "HSE06_along_the_band": {"about": "The r²SCAN+rVV10 top is image 8, where the start is 0. HSE06 was run on each inner image whose r²SCAN+rVV10 energy over the start is positive and exceeds 80% of HSE06's at that top, and its highest counts as its top. Its own path wasn't relaxed.", "energy_by_image_meV_per_formula_unit": {"3": 37.3, "4": 42.6, "5": 42.3, "6": 43.1, "7": 46.2, "8": 49.6, "9": 51.0, "10": 40.4}}, "another_way": "In r²SCAN+rVV10 this band keeps an antipolar shift halfway, as the Pbcn structure does. A second band to the same state, begun by the tetragonal structure, has a barrier of 82.4 meV per formula unit.", "polarisation_uC_per_cm2": {"r²SCAN+rVV10": 47.7, "r²SCAN": 45.3, "PBEsol": 47.9, "LDA": 50.8}, "steepest_slope_as_a_field_there_and_back_MV_per_cm": {"r²SCAN+rVV10": [14.6, 12.6], "r²SCAN": [11.5, 9.6], "PBEsol": [13.7, 12.2]}, "reversed_state's_energy_meV_per_formula_unit": {"r²SCAN+rVV10": 24.9, "r²SCAN": 22.2, "PBEsol": 22.6, "LDA": 25.5}, "no_field": "In LDA the band takes another way, or is too irregular for one.", "antipolar_shift_near_halfway_A": {"r²SCAN+rVV10": 0.31, "r²SCAN": 0.33, "PBEsol": 0.31, "LDA": 0.04}, "r²SCAN+rVV10": {"polarisation_normal_to_the_film_uC_per_cm2": 27.4, "anions'_mean_travel_against_the_cations_A": 0.527, "effective_charge_of_an_anion_over_that_travel_e": -1.94, "images": {"charge_switched_uC_per_cm2": [0.0, 7.5, 16.3, 25.8, 35.1, 42.3, 48.8, 54.7, 59.0, 70.1, 80.1, 88.3, 95.4], "energy_meV_per_formula_unit": [0.0, 11.8, 38.3, 60.0, 73.3, 78.2, 80.6, 82.7, 83.3, 75.5, 55.8, 34.4, 24.9], "largest_force_left_eV_per_A": 0.05}}, "top": {"r²SCAN+rVV10": {"a_b_c_A": [5.469, 5.006, 5.162], "angles_deg": [90.2, 87.8, 88.8], "volume_per_cation_site_A3": 35.3, "by_element": {"Ba": {"coordination": 6.1, "bond_A": 2.565, "bader_charge_e": 1.54}, "Hf": {"coordination": 5.8, "bond_A": 2.089, "bader_charge_e": 2.73}, "O": {"coordination": 2.9, "bond_A": 2.092, "bader_charge_e": -1.37}}, "mean_anion_shifts_from_fluorite_A": {"tetragonal_along_a": 0.455, "polar_along_c": -0.046, "antipolar_along_c": 0.299}, "mean_stress_in_the_plane_GPa": 0.2}, "gap_eV": {"r²SCAN+rVV10": 4.63, "HSE06": 5.7}}}, "across the cation planes": {"motion": "The threefold oxygens go on through a plane of cations, by the Pbcm structure. That moves charge the opposite way to the other two routes.", "barrier_meV_per_formula_unit": {"r²SCAN+rVV10": 164.0, "r²SCAN": 174.8, "PBEsol": 163.2, "LDA": 161.9, "HSE06": 189.2}, "polarisation_uC_per_cm2": {"r²SCAN+rVV10": 66.4, "r²SCAN": 68.1, "PBEsol": 66.4, "LDA": 65.9}, "steepest_slope_as_a_field_there_and_back_MV_per_cm": {"r²SCAN+rVV10": [19.6, 17.7], "r²SCAN": [20.1, 18.3], "PBEsol": [20.0, 18.0], "LDA": [21.3, 19.1]}, "reversed_state's_energy_meV_per_formula_unit": {"r²SCAN+rVV10": 1.6, "r²SCAN": 1.3, "PBEsol": 1.3, "LDA": 1.6}, "r²SCAN+rVV10": {"polarisation_normal_to_the_film_uC_per_cm2": 38.2, "anions'_mean_travel_against_the_cations_A": 0.693, "effective_charge_of_an_anion_over_that_travel_e": -2.05, "images": {"charge_switched_uC_per_cm2": [0.0, 7.3, 17.8, 30.9, 46.9, 65.6, 84.2, 100.8, 114.6, 125.2, 132.8], "energy_meV_per_formula_unit": [0.0, 10.3, 46.8, 98.8, 144.6, 163.5, 144.3, 97.0, 46.1, 12.2, 1.6], "largest_force_left_eV_per_A": 0.05}}, "top": {"r²SCAN+rVV10": {"a_b_c_A": [5.309, 4.984, 5.029], "angles_deg": [92.0, 91.0, 90.9], "volume_per_cation_site_A3": 33.24, "by_element": {"Ba": {"coordination": 7.3, "bond_A": 2.623, "bader_charge_e": 1.52}, "Hf": {"coordination": 6.1, "bond_A": 2.118, "bader_charge_e": 2.71}, "O": {"coordination": 3.0, "bond_A": 2.109, "bader_charge_e": -1.36}}, "mean_anion_shifts_from_fluorite_A": {"tetragonal_along_a": 0.357, "polar_along_c": 0.616, "antipolar_along_c": 0.613}, "mean_stress_in_the_plane_GPa": 4.3}, "gap_eV": {"r²SCAN+rVV10": 4.08, "HSE06": 5.13}}}}, "easiest_uniform_route": {"r²SCAN+rVV10": "by the tetragonal structure", "r²SCAN": "with the layers changing roles", "PBEsol": "by the tetragonal structure", "HSE06": "with the layers changing roles", "note": "r²SCAN+rVV10 counts the second band with the layers changing roles. The other methods have only the first bands."}, "lowest_free_path_found": {"search": "PET-MAD relaxed 14 paths, towards 3 reversed states. The one that was kept, by its r²SCAN+rVV10 top, began as the route across the cation planes, taken by single rows of oxygen. It has 10 high summits in PET-MAD, of which r²SCAN+rVV10 refined 2.", "barrier_meV_per_formula_unit": {"r²SCAN+rVV10": 53.6, "r²SCAN": 57.8, "PBEsol": 52.3, "LDA": 52.0}, "PET-MAD": {"deepest_well_on_the_way_under_both_polar_states_meV_per_formula_unit": 12}, "r²SCAN+rVV10": {"barrier_eV_per_cell": 1.72, "barrier_over_the_lowest_uniform_one": 0.7, "rows_of_oxygen_at_the_top": {"under a fifth of the way": 4, "on their way": 4, "over four fifths of the way": 0}}, "top": {"r²SCAN+rVV10": {"a_b_c_A": [5.271, 5.009, 5.085], "angles_deg": [91.1, 90.8, 91.1], "volume_per_cation_site_A3": 33.54, "by_element": {"Ba": {"coordination": 7.0, "bond_A": 2.606, "bader_charge_e": 1.53}, "Hf": {"coordination": 6.6, "bond_A": 2.132, "bader_charge_e": 2.72}, "O": {"coordination": 3.3, "bond_A": 2.131, "bader_charge_e": -1.36}}, "mean_anion_shifts_from_fluorite_A": {"tetragonal_along_a": 0.338, "polar_along_c": 0.501, "antipolar_along_c": 0.503}, "mean_stress_in_the_plane_GPa": 3.4}, "gap_eV": {"r²SCAN+rVV10": 4.62, "HSE06": 5.72}}}, "changes": {"from": "HfO2 with Ba on 3.12% of the cation sites and compensating vacancies on 1.56% of the O sites, as a (111) film at 0% biaxial strain", "the barrier to uniform reversal by the tetragonal structure, in meV per formula unit": {"r²SCAN+rVV10": -2.4, "r²SCAN": -1.1, "PBEsol": -1.5, "LDA": -4.1, "HSE06": 3.6, "methods_agree_on_the_sign": "no"}, "the barrier to uniform reversal with the layers changing roles, in meV per formula unit": {"r²SCAN": -10.3, "PBEsol": -7.0, "HSE06": -10.0, "methods_agree_on_the_sign": "yes among these, but there is no value in LDA", "note": "The other case's record lists a doubt on this."}, "the barrier to uniform reversal across the cation planes, in meV per formula unit": {"r²SCAN+rVV10": 5.7, "r²SCAN": 5.2, "PBEsol": 5.3, "LDA": 6.9, "HSE06": 6.2, "methods_agree_on_the_sign": "yes"}, "the barrier on the lowest free path found, in meV per formula unit": {"r²SCAN+rVV10": 1.9, "r²SCAN": 7.3, "PBEsol": 5.2, "LDA": 1.4, "methods_agree_on_the_sign": "too close to tell"}, "the polarisation that reverses by the tetragonal structure, in μC/cm²": {"r²SCAN+rVV10": -2.4, "r²SCAN": -2.6, "PBEsol": -2.4, "LDA": -2.5, "methods_agree_on_the_sign": "yes"}, "the polarisation that reverses across the cation planes, in μC/cm²": {"r²SCAN+rVV10": 1.6, "r²SCAN": 1.8, "PBEsol": 1.5, "LDA": 1.4, "methods_agree_on_the_sign": "yes"}}, "r²SCAN+rVV10_structure_at_the_top_by_the_tetragonal_structure": {"cell_A": [[10.45, 0.012, -0.083], [-0.161, 10.151, -0.083], [-0.161, 0.012, 10.16]], "fractional_positions": {"Ba": "0.9786 0.9787 0.0020", "Hf": "0.0103 0.0152 0.5214; 0.0026 0.2493 0.2536; 0.9998 0.2628 0.7721; 0.0067 0.5144 0.0216; 0.0040 0.4987 0.5005; 0.9897 0.7609 0.2844; 0.0058 0.7387 0.7498; 0.2494 0.9875 0.2511; 0.2462 0.9981 0.7571; 0.2488 0.2361 0.0041; 0.2511 0.2457 0.5033; 0.2540 0.4952 0.2572; 0.2432 0.5005 0.7573; 0.2601 0.7374 0.0080; 0.2552 0.7489 0.5046; 0.5082 0.0043 0.0068; 0.5036 0.0002 0.5129; 0.4816 0.2429 0.2556; 0.4887 0.2508 0.7551; 0.5104 0.5038 0.0072; 0.5045 0.5000 0.5150; 0.4981 0.7447 0.2629; 0.4995 0.7451 0.7540; 0.7300 0.0135 0.2632; 0.7432 0.0221 0.7615; 0.7438 0.2557 0.0217; 0.7602 0.2428 0.5100; 0.7409 0.4900 0.2704; 0.7578 0.5054 0.7656; 0.7483 0.7466 0.0324; 0.7575 0.7466 0.5165", "O": "0.1465 0.1301 0.1505; 0.0940 0.1453 0.3984; 0.1530 0.1328 0.6376; 0.1112 0.1359 0.8809; 0.0945 0.3765 0.1363; 0.1535 0.3872 0.3909; 0.0913 0.3887 0.6403; 0.1614 0.3769 0.8873; 0.1629 0.6138 0.1290; 0.1042 0.6331 0.3894; 0.1500 0.6389 0.6388; 0.1060 0.6241 0.8848; 0.1095 0.8608 0.1712; 0.1599 0.8976 0.4138; 0.0937 0.8924 0.6606; 0.1706 0.8677 0.8924; 0.3905 0.1104 0.1284; 0.3460 0.1249 0.3768; 0.3965 0.1234 0.6264; 0.3563 0.1167 0.8813; 0.3398 0.3549 0.1522; 0.4051 0.3694 0.3989; 0.3409 0.3666 0.6491; 0.4139 0.3599 0.9061; 0.4071 0.6097 0.1442; 0.3539 0.6229 0.3883; 0.3967 0.6184 0.6376; 0.3596 0.6124 0.8891; 0.3529 0.8608 0.1375; 0.4061 0.8725 0.3862; 0.3510 0.8705 0.6376; 0.4261 0.8660 0.8897; 0.6303 0.1335 0.1335; 0.5966 0.1281 0.3821; 0.6422 0.1419 0.6316; 0.6002 0.1384 0.8826; 0.5929 0.3789 0.1526; 0.6545 0.3827 0.4105; 0.5896 0.3995 0.6664; 0.6675 0.4075 0.9128; 0.6511 0.6248 0.1501; 0.6037 0.6325 0.3983; 0.6523 0.6410 0.6494; 0.6045 0.6540 0.9030; 0.5948 0.8794 0.1513; 0.6604 0.8870 0.4137; 0.5968 0.8972 0.6652; 0.7091 0.9192 0.9352; 0.8683 0.1409 0.1540; 0.8492 0.1002 0.4035; 0.8982 0.1236 0.6463; 0.8453 0.1633 0.8807; 0.8484 0.3915 0.1398; 0.9011 0.3611 0.3931; 0.8390 0.3689 0.6470; 0.9135 0.4087 0.8806; 0.9094 0.6464 0.1300; 0.8499 0.6181 0.3842; 0.9010 0.6169 0.6304; 0.8570 0.6650 0.8839; 0.8384 0.8661 0.1952; 0.9198 0.8467 0.4549; 0.8492 0.8654 0.7104"}}, "notes_on_the_results": {"doubts": ["In LDA the band with the layers changing roles settled on another way than in r²SCAN+rVV10, so its top (77.4 meV per formula unit) isn't counted as this route's barrier."]}, "run_times": ["tighter r²SCAN+rVV10 relaxations of the phases in our DFT code, 6 runs (95 atoms): 55 to 194 s each on 8 vCPUs (AMD EPYC, Intel Xeon).", "one route's r²SCAN+rVV10 relaxations and elastic bands in our DFT code, with starts and steps from PET-MAD, 5 runs (95 atoms): 699 to 1,358 s each on 8 vCPUs (AMD EPYC, Intel Xeon).", "a search for paths with PET-MAD, and its r²SCAN+rVV10 saddles in our DFT code, 2 runs (95 atoms): 1,361 to 1,737 s each on 16 vCPUs (AMD EPYC, Intel Xeon).", "r²SCAN+rVV10 single points in our DFT code, with a search for lower electronic states and Bader charges (95 atoms): 7,071 s on 8 vCPUs (Intel Xeon).", "the phases, bands and saddle relaxed again in r²SCAN, in our DFT code, with steps from PET-MAD (95 atoms): 5,560 s on 8 vCPUs (Intel Xeon).", "tighter r²SCAN relaxations of the phases in our DFT code (95 atoms): 368 s on 8 vCPUs (Intel Xeon).", "r²SCAN single points in our DFT code, with a search for lower electronic states (95 atoms): 1,069 s on 8 vCPUs (Intel Xeon).", "the phases, bands and saddle relaxed again in PBEsol, in our DFT code, with steps from PET-MAD (95 atoms): 1,322 s on 8 vCPUs (AMD EPYC).", "tighter PBEsol relaxations of the phases in our DFT code (95 atoms): 235 s on 8 vCPUs (AMD EPYC).", "PBEsol single points in our DFT code, with a search for lower electronic states (95 atoms): 783 s on 8 vCPUs (Intel Xeon).", "the phases, bands and saddle relaxed again in LDA, in our DFT code, with steps from PET-MAD (95 atoms): 4,865 s on 8 vCPUs (Intel Xeon).", "tighter LDA relaxations of the phases in our DFT code (95 atoms): 278 s on 8 vCPUs (Intel Xeon).", "LDA single points in our DFT code, with a search for lower electronic states (95 atoms): 289 s on 8 vCPUs (Intel Xeon).", "HSE06 single points in our DFT code, with a search for lower electronic states (95 atoms): 6,710 s on 16 vCPUs (Intel Xeon Platinum 8488C).", "r²SCAN+rVV10 single points in our DFT code, with a search for lower electronic states and Berry phases (95 atoms): 6,632 s on 8 vCPUs (Intel Xeon).", "r²SCAN single points in our DFT code, with a search for lower electronic states and Berry phases (95 atoms): 2,418 s on 8 vCPUs (AMD EPYC).", "PBEsol single points in our DFT code, with a search for lower electronic states and Berry phases (95 atoms): 2,177 s on 8 vCPUs (Intel Xeon).", "LDA single points in our DFT code, with a search for lower electronic states and Berry phases (95 atoms): 1,550 s on 8 vCPUs (Intel Xeon).", "r²SCAN+rVV10 single points in our DFT code, with a search for lower electronic states (95 atoms): 355 s on 8 vCPUs (Intel Xeon).", "HSE06 single points in our DFT code, with a search for lower electronic states (95 atoms): 72 s on one H100."]}